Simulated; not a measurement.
{"formula": "Zn3O(SO4)2", "space_group": "P2_1/m", "property": "point defect", "of": {"defect": "interstitial Zn"}, "method": {"name": "r²SCAN supercell at one k-point, searched from several starting structures in PBEsol, relaxed in VASP, given its energies by single points in our DFT code, corrected for its size, and set against HSE06's band edges", "program": "VASP 6.6.1 for the supercells' structures, with our DFT code for their energies, our DFT code for the band edges and the permittivity, and pydefect 0.10.1 for the correction", "known_error": "This sort of defect wasn't checked systematically, but donors' levels deeper than 0.1 eV were 0.4 eV from measured ones on average, and anion vacancies' 0.6 eV; formation energies were 0.5 eV off for Schottky and Frenkel pairs, nearly all in halides, and a like calculation of neutral oxygen vacancies was 0.8 eV off. All those tests but the oxygen vacancies' had VASP's energies for the supercells, and not our DFT code's. The cells weren't relaxed again in our DFT code, which would usually change the energies only slightly."}, "notes": ["Charges from +2 to 0 were calculated, in a supercell of 84 atoms whose images lie 9.9 Å apart. There, at one mean-value k-point, away from Γ, VASP relaxed eight defect structures with PBEsol, and then, with r²SCAN, the best at each charge that the defect held. A relaxation stops, often at its first step in the second functional, once it is predicted to gain under 4 meV more in the first or 8 meV in the second, and that gain is counted. One that runs out of steps may have up to 50 meV left. The size correction (after Kumagai and Oba) uses a static permittivity of 7.2 to 14.0 by axis.", "Only its likeliest places were calculated, so a lower one may have been missed. Only the nearest neighbours are listed, so longer bonds may be left out. HSE06 often makes so wide a gap too narrow, by a few tenths of an eV or, in the widest, by over 2 eV, so levels may lie further from one edge or both than is given, and one just inside the true gap may be missed. The edges' error also passes into the formation energies of charged states, and of those with a shallow or localised carrier.", "The remaining notes are on the crystal's structure and ground state.", "The gap in r²SCAN is typically 20 to 30% too narrow, by our tests."], "caution": "Some of these results are doubtful; see the notes after them.", "values": {"host_band_gap_eV": 5.62, "stable_charges": [2, 0], "further_charges_may_be_stable": true, "transition_levels": [{"charges": "+2/0", "above_valence_band_eV": 3.53, "below_conduction_band_eV": 2.09}], "formation_energy_with_fermi_level_at_valence_band_top_eV": {"+2": -3.82, "+1": 0.39, "0": 3.23}, "formation_energy_with_fermi_level_in_mid_gap_eV": 1.8, "growth_for_these_energies": {"favours_the_defect": "most", "chemical_potentials_from_elements_at_0_K_eV": {"Zn": -1.41}, "in_equilibrium_with": ["the phases into which the crystal would decompose, in its place", "solid ZnO from the Materials Project", "solid ZnSO₄ (structure by analogy)", "solid ZnS from the Materials Project"]}, "opposite_growth": {"chemical_potentials_from_elements_at_0_K_eV": {"Zn": -2.17}, "in_equilibrium_with": ["the phases into which the crystal would decompose, in its place", "O₂ gas at 1000 K and 1 bar", "solid ZnO from the Materials Project"], "adds_to_formation_energy_eV": 0.76}}, "structure": {"cell": {"a": 7.397, "b": 6.651, "c": 7.934, "beta": 117.83}, "sites": [["Zn", "2a", 0, 0, 0], ["Zn", "2e", 0.1662, 0.25, 0.7778], ["Zn", "2e", 0.3743, 0.25, 0.2572], ["S", "2e", 0.5556, 0.25, 0.7143], ["S", "2e", 0.8489, 0.25, 0.3], ["O", "2e", 0.1301, 0.25, 0.008], ["O", "2e", 0.3983, 0.25, 0.5135], ["O", "2e", 0.4529, 0.25, 0.8351], ["O", "2e", 0.6333, 0.25, 0.2556], ["O", "2e", 0.9775, 0.25, 0.506], ["O", "4f", 0.1085, 0.5698, 0.7869], ["O", "4f", 0.3108, 0.5703, 0.2422]], "relaxed_in": "r²SCAN", "starting_structure": "a measured one from the Crystallography Open Database"}, "ground_state": {"method": "r²SCAN", "program": "our DFT code", "energy_above_hull_meV_per_atom": 6, "magnetic_order": "none"}, "notes_on_the_results": {"notes": ["Aligned by the mean electrostatic potential, HSE06's valence-band top lies 0.96 eV below r²SCAN's, and its conduction-band bottom 0.51 eV above r²SCAN's, whose gap is 4.15 eV with the supercell's settings. Unless it is said below, a deep level stays put while those edges move, so its depth changes by that edge's shift.", "The formation energies and levels are from single points in our DFT code with r²SCAN, at the same k-point, on the structures that VASP relaxed: the perfect cell's and the defect's at charges of +2, +1 and 0. The elements' energies are our DFT code's too, as the chemical potentials are. The structures, the spins and the orbitals that decide which states count are VASP's. So are r²SCAN's own gap and band edges above.", "The level (+2/0) takes more than one electron at once (negative U), and there the charge +1 lies 0.69 eV higher.", "At a charge of +2, it has 5 O at 1.99 to 2.21 Å. At a charge of 0, it has 4 O at 2.15 to 2.56 Å and 1 Zn at 2.34 Å, and 2 O atoms have moved 1.4 to 1.7 Å off their sites.", "These energies put the crystal 6 meV per atom above its competing phases of other formulas, which is within the functional's error, so it is taken as level with them, which narrows the chemical potentials' range or fixes them. From its element at 0 K, whatever else that would form, it costs 1.41 eV less.", "No run was made at a negative charge, since the search stops where PBEsol shows no level of the defect's own for more electrons, so such a state isn't ruled out.", "O₂ is taken as no richer than at 1000 K and 1 bar, and all else is at 0 K. With the Fermi level less than 1.91 eV above the valence-band top its energy is below zero, so it would form until it had pushed the Fermi level back."]}, "run_times": {"this_property": ["Our DFT code, r²SCAN single point (28 atoms, 36 k-points): 11 s on 4 vCPUs (AMD EPYC).", "Our DFT code, HSE06 single point (28 atoms, 20 k-points): 59 s on 16 vCPUs (AMD EPYC).", "Our DFT code, r²SCAN single point with band energies (28 atoms, 64 k-points, bands at 4 k-points): 9 s on 16 vCPUs (AMD EPYC).", "Our DFT code, r²SCAN DFPT Γ-point phonons, permittivity and Born charges with their ground state (28 atoms, 36 k-points, further k-points of its own for the field's response): 91 s on 16 vCPUs (AMD EPYC).", "pydefect, finite-size charge corrections, 8 runs: 2 to 3 s each on 4 vCPUs (AMD EPYC), summing to 17 s.", "Our DFT code, r²SCAN single point, 4 runs (1 k-point): from 26 s (85 atoms) to 47 s (85 atoms, spin-polarised, charged cell) on 4 vCPUs (Intel Xeon), summing to 2.4 min.", "Its runs, timed or not, include those on the perfect crystal, and any on an element, but not those behind its hull of competing phases."]}}